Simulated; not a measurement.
{"formula": "CuAu4Zn2Sn", "space_group": "R-3m", "property": "Bader charges", "method": {"name": "r²SCAN, with Bader's analysis of the density", "program": "our DFT code", "known_error": "In our tests on over 100 crystals, our DFT code's and VASP's mean charges of an element differed by 0.01 e in the median, and by about 0.3 e at most, in perchlorates, where our DFT code's match a calculation with all the electrons."}, "notes": ["Sites are numbered by element in the order of the structure's list, and are given only where an element's atoms differ by 0.05 e or more.", "A Bader charge is not an oxidation state: in a salt it's usually smaller, and in an alloy it also counts how the atoms share the space.", "Our own script averages the atoms' charges, and gives any maximum of the density on a bond between two like atoms of a non-metal or metalloid to those atoms.", "Electrons between the atoms, as in an electride, count as an atom's unless the density has a maximum there.", "The values leave out spin–orbit coupling."], "values": {"mean_charges_e": {"Cu": 0.36, "Au": -0.58, "Zn": 0.63, "Sn": 0.68}, "charges_of_unlike_sites_e": {"Au1": -0.64, "Au2": -0.51}, "mean_basin_volumes_Å3": {"Cu": 11.2, "Au": 20.9, "Zn": 11.8, "Sn": 20.1}}, "structure": {"cell": {"a": 4.373, "c": 25.041}, "sites": [["Cu", "3a", 0, 0, 0], ["Au", "6c", 0, 0, 0.109], ["Au", "6c", 0, 0, 0.3722], ["Zn", "6c", 0, 0, 0.2648], ["Sn", "3b", 0, 0, 0.5]], "relaxed_in": "r²SCAN", "starting_structure": "a calculated one from the Alexandria database"}, "ground_state": {"method": "r²SCAN", "program": "our DFT code", "energy_above_hull_meV_per_atom": 75, "magnetic_order": "none"}, "run_times": {"this_property": ["Our DFT code, r²SCAN single point with Bader charges (8 atoms, 722 k-points): 16 s on 4 vCPUs (AMD EPYC)."]}}